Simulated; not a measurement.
{"material": "amorphous SiO₂/largely crystalline HfO₂ with an oxide layer of Dy, at 10.9×10¹⁴ cations/cm²", "family": "thinner and thicker dipole layers between amorphous silica and largely crystalline hafnia", "design": {"dopant": "Dy", "codopant": null, "share": 50, "cations": 12}, "added_cations_1e14_per_cm2": {"Dy": 10.88}, "method": "Learned potentials made this structure. NEP89 quenched the two films, and PET-MAD relaxed them, and then, with every mass set to 25 u, melted the middle of the stack at 5000 K, held it at 3200 K for 4.5 ps, cooled it to 1400 K in 9 ps and then to 100 K, and relaxed it. r²SCAN in our DFT code at 500 eV (PAW, Γ point, dipole correction) then relaxed it for up to 12 steps, towards 0.12 eV/Å. Atoms tagged 0 stayed where the potentials put them, and those tagged 2 moved as one body. The undoped stacks' and crystalline oxides' values were calculated beforehand in our DFT code, with the same PAW files. A threshold shift is the vacuum step of a blank, which is the same stack with a layer of HfO₂, less this stack's. The learned potential is poor for open 4f shells, so it melted Y in place of Dy, and only the DFT relaxation tells the two apart. There Dy is trivalent, with its 4f electrons held in the core, so their levels are left out of the gap. The blank's layer has as many cations as this one. What HSE06 adds to the blank is taken from a blank with eight. No cell was tested for whether bonds still join the silica to the hafnia.", "check_against_measurements": "At this dose the method failed its check. With La, Al and Y, mean shifts from the blank were 0.37 V off, where predicting no shift gives 0.29, though the three came out in the measured order. From the stack with no layer, which wasn't the check's zero, they were 0.20 V off. The measured values were interpolated or scaled from other doses, and the other elements and quantities are unchecked at this one. Measured with Dy alone, in other stacks: about −0.25 V from a 1 nm cap, of which an unknown share reached the interface (Van Elshocht et al., Journal of Vacuum Science and Technology B 27, 209, 2009).", "limits": "There is no silicon channel, gate metal or fixed charge, and the layer was put at the interface by hand. The potentials have no explicit long-range electrostatics. PET-MAD's energies favour large dipoles more than r²SCAN's do, so it probably exaggerates differences between layers. The slab's free faces can set its gap. The melt's height is fixed by an assumed volume for each oxide, which the added thickness mostly repeats.", "note": "This is one small glass. Its step scatters from glass to glass by 0.6 to 1.2 V, depending on the layer, so only the mean of many is a prediction. A state's shares are as our DFT code divides it among the atoms, and another division would give other shares.", "caution": "Some of these results are doubtful; see the notes after them.", "zero_of_the_shifts": "The blank only adds HfO₂ to HfO₂, which should shift nothing, yet its vacuum step lies 0.41 ± 0.05 V from that of the stack with no layer, for an unknown cause. So the zero of these shifts is unsure by about that much, and those from the blank were mostly more negative than the measured ones.", "threshold_shift_of_all_cells_V": {"mean": -0.648, "standard_error": 0.07, "cells": 127, "mean_from_the_stack_with_no_layer": -0.243}, "r2SCAN": {"vacuum_step_hafnia_less_silica_eV": -1.136, "slab_gap_eV": 4.254, "highest_filled_state_shares": {"Si": 0.04, "O": 0.95, "Hf": 0.0, "Dy": 0.0}, "lowest_empty_state_shares": {"Si": 0.05, "O": 0.65, "Hf": 0.08, "Dy": 0.22}, "threshold_shift_V": -0.686, "largest_force_left_eV_per_angstrom": 0.101, "dopants": {"Dy": {"effective_coordination_number": 5.08, "oxygen_bond_angstrom": 2.254, "share_of_its_oxygens_on_Si": 0.36, "share_of_its_oxygens_on_Hf": 0.54}}, "Si_O_Si_bridges": 43, "oxygens_on_one_Si": 10, "O_O_bonds": 0}, "structure_from_the_learned_potentials": {"cell_angstrom": [10.5, 10.5, 31.0], "elements": "Si Si Si O O O O O Si O O O O O O O O O Si O Si O O O Si O O O O O Si O Si O O Si Si O Si Si Si O O O Si O O O Si O O Si O Si Si O O O O O O O O Si O O O Si Si O Si Si Hf O O Hf Hf O Hf O O O O O O Hf O Hf O Hf Hf O O Hf Hf O O O O Hf O O Hf O O O O Hf Hf Hf O Hf O O O O O Hf O O O O O Hf O Hf Hf O Hf O O O Hf O Hf O O O O O Hf O O O Dy Dy O Dy O O O O O O Dy O O Dy O O Dy Dy O Dy Dy O O O Dy O Dy O O Dy", "tags": "101000110010010110110100101010110101100011110110011011010001100101011000122122212221121222221212122211121121112211112121112121221111222221211121111111111111111111111111111111", "positions_angstrom": [[4.786, 8.188, 11.547], [5.356, 6.507, 6.11], [5.524, 1.673, 9.505], [4.18, 5.397, 5.949], [1.628, 4.806, 5.877], [1.114, 8.47, 8.044], [5.086, 2.502, 10.8], [4.468, 3.002, 14.088], [8.049, 5.33, 6.322], [6.78, 2.412, 8.774], [8.019, 1.005, 19.758], [6.089, 2.103, 6.258], [2.906, 4.525, 8.173], [2.269, 1.893, 12.935], [0.042, 10.028, 6.245], [9.306, 1.234, 10.32], [5.196, 6.929, 12.419], [6.75, 5.894, 5.516], [3.14, 5.547, 9.412], [5.474, 9.589, 12.21], [1.043, 8.726, 6.452], [5.424, 8.07, 10.057], [2.514, 9.02, 5.892], [9.442, 9.755, 8.578], [0.275, 1.716, 9.74], [4.476, 9.098, 7.796], [3.222, 8.497, 11.387], [7.927, 3.803, 6.83], [1.288, 7.225, 12.597], [8.487, 1.21, 7.027], [9.797, 4.14, 10.975], [1.367, 1.023, 10.717], [0.017, 8.71, 9.202], [8.847, 3.188, 11.936], [3.513, 2.834, 6.236], [1.21, 0.86, 12.335], [8.897, 1.544, 11.855], [0.571, 7.324, 5.791], [4.574, 1.642, 6.609], [4.758, 7.742, 8.63], [3.203, 1.984, 14.252], [10.171, 1.175, 12.801], [6.22, 0.239, 9.975], [6.552, 8.295, 14.53], [0.358, 5.767, 6.23], [0.34, 3.295, 10.086], [0.759, 9.0, 10.586], [5.62, 6.753, 7.692], [9.351, 6.058, 8.756], [1.81, 5.711, 10.402], [8.939, 5.03, 9.959], [4.083, 9.208, 6.215], [4.387, 5.178, 10.306], [1.599, 5.681, 11.995], [9.804, 0.37, 7.449], [9.662, 7.396, 9.56], [4.896, 7.964, 5.491], [0.142, 5.61, 7.851], [4.504, 1.344, 8.214], [7.843, 8.906, 11.396], [2.784, 5.02, 12.831], [0.369, 1.413, 8.154], [4.37, 0.25, 5.791], [2.621, 2.71, 16.95], [9.456, 5.36, 5.495], [0.107, 4.944, 12.17], [3.315, 7.041, 8.796], [1.698, 8.615, 11.814], [6.82, 10.113, 11.32], [8.207, 6.273, 7.642], [3.06, 4.377, 6.55], [7.349, 2.369, 7.238], [8.042, 5.354, 21.282], [9.885, 5.272, 25.453], [6.389, 8.079, 25.508], [8.258, 10.312, 21.371], [1.139, 9.23, 25.078], [9.887, 0.022, 25.454], [8.136, 3.98, 25.082], [4.75, 1.466, 19.988], [1.137, 7.76, 23.687], [1.136, 5.236, 23.495], [2.886, 5.272, 25.449], [1.55, 6.313, 19.658], [4.551, 9.211, 19.517], [2.887, 1.396, 23.979], [6.769, 1.324, 15.784], [8.139, 9.229, 25.082], [6.384, 2.83, 25.509], [6.386, 1.393, 23.984], [1.137, 3.98, 25.077], [8.135, 2.509, 23.696], [6.026, 4.224, 20.826], [2.888, 6.646, 23.979], [6.562, 2.452, 20.226], [4.646, 10.486, 23.496], [6.423, 6.477, 21.932], [2.888, 8.082, 25.504], [4.642, 5.236, 23.497], [4.638, 3.98, 25.079], [2.834, 1.173, 21.801], [9.471, 4.586, 18.303], [1.002, 10.419, 21.357], [8.138, 7.759, 23.693], [0.97, 0.872, 19.63], [8.372, 3.499, 20.637], [8.136, 5.233, 23.499], [5.331, 7.38, 15.828], [2.941, 7.85, 19.969], [6.289, 8.055, 19.351], [4.64, 7.76, 23.691], [9.885, 1.394, 23.982], [2.876, 6.602, 21.864], [2.74, 9.24, 21.359], [7.504, 9.295, 18.256], [3.174, 4.177, 21.008], [8.136, 10.484, 23.499], [7.469, 0.714, 17.628], [6.386, 5.27, 25.456], [6.671, 2.57, 18.164], [3.082, 1.316, 17.573], [1.01, 5.536, 15.612], [1.136, 10.485, 23.495], [8.239, 5.988, 17.611], [9.89, 8.082, 25.505], [4.63, 5.483, 21.39], [4.641, 9.23, 25.08], [1.135, 2.509, 23.688], [1.276, 5.208, 21.346], [7.775, 6.508, 19.589], [6.442, 1.158, 21.874], [1.926, 8.774, 18.532], [6.388, 6.644, 23.983], [4.638, 2.511, 23.69], [9.886, 6.645, 23.981], [6.388, 0.02, 25.458], [2.888, 0.023, 25.448], [9.863, 1.086, 21.915], [2.885, 2.832, 25.503], [4.637, 6.696, 19.755], [4.624, 10.426, 21.251], [0.751, 3.535, 20.538], [9.888, 2.832, 25.506], [9.891, 9.3, 20.64], [5.123, 4.357, 12.083], [2.671, 2.361, 19.906], [1.46, 3.28, 17.928], [8.908, 4.724, 14.12], [3.263, 7.341, 15.69], [3.645, 0.523, 14.747], [0.804, 9.374, 16.179], [7.836, 4.697, 16.058], [1.498, 9.837, 12.859], [7.493, 0.852, 12.271], [9.846, 2.518, 19.269], [9.891, 6.06, 21.774], [9.177, 6.798, 14.085], [5.738, 10.356, 14.581], [6.584, 9.182, 21.055], [9.373, 0.887, 17.522], [0.854, 5.42, 17.813], [10.298, 9.381, 18.154], [5.044, 9.364, 16.382], [2.927, 9.743, 16.749], [7.415, 7.275, 12.823], [2.172, 2.674, 15.359], [9.798, 7.172, 17.225], [6.353, 6.909, 17.477], [3.124, 5.137, 15.03], [7.213, 5.052, 12.898], [5.936, 3.485, 16.153], [3.806, 3.843, 16.905], [5.254, 5.457, 15.199], [0.453, 7.565, 15.1]]}, "structure_after_r2SCAN": {"cell_angstrom": [10.5, 10.5, 31.0], "elements": "Si Si Si O O O O O Si O O O O O O O O O Si O Si O O O Si O O O O O Si O Si O O Si Si O Si Si Si O O O Si O O O Si O O Si O Si Si O O O O O O O O Si O O O Si Si O Si Si Hf O O Hf Hf O Hf O O O O O O Hf O Hf O Hf Hf O O Hf Hf O O O O Hf O O Hf O O O O Hf Hf Hf O Hf O O O O O Hf O O O O O Hf O Hf Hf O Hf O O O Hf O Hf O O O O O Hf O O O Dy Dy O Dy O O O O O O Dy O O Dy O O Dy Dy O Dy Dy O O O Dy O Dy O O Dy", "tags": "101000110010010110110100101010110101100011110110011011010001100101011000122122212221121222221212122211121121112211112121112121221111222221211121111111111111111111111111111111", "positions_angstrom": [[4.782, 8.202, 11.52], [5.356, 6.507, 6.11], [5.521, 1.68, 9.5], [4.18, 5.397, 5.949], [1.628, 4.806, 5.877], [1.114, 8.47, 8.044], [5.093, 2.503, 10.799], [4.476, 3.036, 13.988], [8.049, 5.33, 6.322], [6.78, 2.412, 8.774], [7.997, 1.137, 19.588], [6.089, 2.103, 6.258], [2.906, 4.525, 8.173], [2.24, 1.932, 12.841], [0.042, 10.028, 6.245], [9.282, 1.265, 10.293], [5.171, 6.959, 12.42], [6.75, 5.894, 5.516], [3.15, 5.546, 9.406], [5.474, 9.604, 12.165], [1.043, 8.726, 6.452], [5.446, 8.06, 10.044], [2.514, 9.02, 5.892], [9.442, 9.755, 8.578], [0.263, 1.721, 9.73], [4.476, 9.098, 7.796], [3.225, 8.518, 11.318], [7.927, 3.803, 6.83], [1.327, 7.228, 12.578], [8.487, 1.21, 7.027], [9.806, 4.141, 10.972], [1.344, 0.984, 10.677], [0.017, 8.71, 9.202], [8.879, 3.187, 11.952], [3.513, 2.834, 6.236], [1.204, 0.847, 12.297], [8.888, 1.544, 11.836], [0.571, 7.324, 5.791], [4.574, 1.642, 6.609], [4.758, 7.742, 8.63], [3.2, 2.033, 14.142], [10.155, 1.109, 12.761], [6.213, 0.243, 9.944], [6.568, 8.361, 14.456], [0.358, 5.767, 6.23], [0.354, 3.294, 10.091], [0.736, 8.984, 10.597], [5.62, 6.753, 7.692], [9.351, 6.058, 8.756], [1.81, 5.714, 10.374], [8.941, 5.019, 9.95], [4.083, 9.208, 6.215], [4.403, 5.19, 10.289], [1.607, 5.686, 11.964], [9.804, 0.37, 7.449], [9.657, 7.396, 9.554], [4.896, 7.964, 5.491], [0.142, 5.61, 7.851], [4.504, 1.344, 8.214], [7.859, 8.942, 11.356], [2.79, 5.012, 12.782], [0.369, 1.413, 8.154], [4.37, 0.25, 5.791], [2.604, 2.78, 16.826], [9.456, 5.36, 5.495], [0.116, 4.964, 12.149], [3.315, 7.041, 8.796], [1.717, 8.619, 11.792], [6.821, 10.13, 11.286], [8.207, 6.273, 7.642], [3.06, 4.377, 6.55], [7.349, 2.369, 7.238], [8.036, 5.483, 21.124], [9.874, 5.42, 25.282], [6.377, 8.227, 25.338], [8.246, 10.458, 21.215], [1.128, 9.378, 24.907], [9.876, 0.17, 25.283], [8.125, 4.128, 24.911], [4.731, 1.604, 19.829], [1.126, 7.909, 23.516], [1.124, 5.384, 23.324], [2.875, 5.421, 25.278], [1.542, 6.459, 19.498], [4.546, 9.342, 19.369], [2.876, 1.545, 23.808], [6.766, 1.417, 15.639], [8.128, 9.378, 24.911], [6.373, 2.978, 25.338], [6.375, 1.542, 23.813], [1.125, 4.129, 24.906], [8.123, 2.657, 23.525], [6.006, 4.402, 20.546], [2.877, 6.795, 23.808], [6.543, 2.598, 20.054], [4.634, 10.634, 23.325], [6.41, 6.616, 21.754], [2.877, 8.231, 25.333], [4.631, 5.385, 23.326], [4.626, 4.128, 24.908], [2.814, 1.328, 21.636], [9.425, 4.692, 18.186], [0.985, 10.561, 21.194], [8.126, 7.908, 23.522], [0.964, 1.031, 19.484], [8.348, 3.608, 20.531], [8.125, 5.381, 23.328], [5.293, 7.46, 15.71], [2.933, 7.995, 19.826], [6.277, 8.167, 19.229], [4.628, 7.909, 23.52], [9.874, 1.542, 23.811], [2.874, 6.766, 21.688], [2.728, 9.395, 21.205], [7.513, 9.401, 18.124], [3.145, 4.308, 20.918], [8.125, 10.632, 23.328], [7.475, 0.816, 17.488], [6.375, 5.419, 25.285], [6.662, 2.681, 17.999], [3.06, 1.388, 17.443], [0.984, 5.594, 15.51], [1.124, 10.634, 23.324], [8.219, 6.102, 17.481], [9.879, 8.23, 25.334], [4.619, 5.612, 21.22], [4.63, 9.378, 24.909], [1.124, 2.657, 23.517], [1.267, 5.364, 21.188], [7.783, 6.648, 19.442], [6.433, 1.311, 21.704], [1.891, 8.926, 18.416], [6.377, 6.792, 23.812], [4.626, 2.659, 23.519], [9.875, 6.793, 23.81], [6.376, 0.168, 25.287], [2.877, 0.171, 25.277], [9.85, 1.242, 21.735], [2.874, 2.981, 25.332], [4.617, 6.824, 19.582], [4.612, 10.575, 21.084], [0.738, 3.729, 20.322], [9.876, 2.98, 25.336], [9.873, 9.445, 20.49], [5.146, 4.375, 12.073], [2.654, 2.516, 19.766], [1.424, 3.362, 17.765], [8.92, 4.775, 14.07], [3.218, 7.416, 15.592], [3.634, 0.57, 14.632], [0.782, 9.464, 16.047], [7.812, 4.784, 15.95], [1.54, 9.84, 12.84], [7.475, 0.871, 12.249], [9.821, 2.616, 19.147], [9.875, 6.212, 21.605], [9.176, 6.85, 13.999], [5.741, 10.426, 14.479], [6.574, 9.326, 20.903], [9.368, 0.988, 17.37], [0.818, 5.492, 17.71], [10.264, 9.474, 17.998], [5.03, 9.442, 16.266], [2.896, 9.826, 16.625], [7.414, 7.309, 12.774], [2.174, 2.744, 15.232], [9.793, 7.264, 17.088], [6.338, 7.022, 17.347], [3.105, 5.2, 14.962], [7.227, 5.079, 12.839], [5.933, 3.554, 16.023], [3.798, 3.904, 16.791], [5.236, 5.54, 15.089], [0.46, 7.631, 14.997]]}, "notes_on_the_results": {"known_limit": "Where our DFT code holds a lanthanide's 4f shell in the core, it uses pslibrary's PAW files with an added f projector. That projector was set by agreement with VASP, so a repeat in VASP isn't wholly independent. "}, "run_times": ["melt and quench of 2 cells with the learned potential PET-MAD, 64 runs (174 atoms): 2,479 to 5,408 s each on 4 vCPUs (AMD EPYC, Intel Xeon).", "r²SCAN relaxation in our DFT code, 127 runs (174 atoms): 151 to 1,354 s each on 16 vCPUs (AMD EPYC, Intel Xeon).", "HSE06 single point in our DFT code, 4 runs (174 atoms): 646 to 1,273 s each on 16 vCPUs (AMD EPYC, Intel Xeon)."]}